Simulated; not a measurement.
{"formula": "SrB2H6", "space_group": "R3m", "property": "band gap", "method": {"name": "HSE06, without phonons or spin–orbit coupling, but for the values that name the coupling", "program": "dft", "known_error": "In our tests on crystals other than halides to which it gave 4 to 6 eV, HSE06 missed 14 measured band gaps by 0.4 eV on average, nearly always too narrow, and 28 edges of absorption by as much, either way."}, "notes": ["Coordinates of k are in the reciprocal axes of the conventional cell."], "structure": {"cell": {"a": 4.542, "c": 15.353}, "sites": [["Sr", "3a", 0, 0, 0], ["B", "3a", 0, 0, 0.2723], ["B", "3a", 0, 0, 0.3905], ["H", "9b", 0.1439, 0.8561, 0.241], ["H", "9b", 0.1437, 0.8563, 0.4222]], "relaxed_in": "r²SCAN+rVV10", "starting_structure": "a calculated one from the Open Quantum Materials Database"}, "values": {"band_gap_eV": 5.63, "gap_type": "direct", "valence_top_at": "zone-boundary point k = (0, 0.5, 1)", "conduction_bottom_at": "zone-boundary point k = (0, 0.5, 1)", "least_direct_gap_eV": 5.63, "band_gap_with_spin_orbit_eV": 5.62}, "ground_state": {"method": "r²SCAN+rVV10", "program": "dft", "energy_above_hull_meV_per_atom": 27, "band_gap_eV": 4.83, "magnetic_order": "none"}, "notes_on_the_results": {"notes": ["The gap with spin–orbit coupling is HSE06's, less the 0.01 eV that the coupling takes from the gap in r²SCAN on this structure."]}, "run_times": {"this_property": ["HSE06 single point with band energies (9 atoms, 4×4×4 k-mesh, bands at 3 k-points): 7 s on 16 vCPUs (AMD EPYC).", "r²SCAN single point, 2 runs (9 atoms): 5 s (100 k-points) and 8 s (448 k-points) on 4 vCPUs (Intel Xeon).", "r²SCAN single point with band energies, 3 runs (9 atoms, 100 k-points): from 7 s (bands at 33 k-points) to 20 s (bands at 19 k-points) on 4 vCPUs (Intel Xeon), summing to 35 s.", "r²SCAN+SOC single point with band energies (9 atoms, 100 k-points, with a search for the band edges over many further k-points): 6 s on 16 vCPUs (AMD EPYC).", "Together these used 6.7 vCPU-minutes.", "Of these, the runs added for a study of the band edges with spin–orbit coupling (methods run: r²SCAN, r²SCAN+SOC) used 4.8 vCPU-minutes.", "A calculation may also rest on runs that weren't added for it."]}}